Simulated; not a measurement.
{"reaction": "Mg(SiH3)2 → Mg(SiH3) + SiH3", "what": "Loss of SiH3 from bis(silyl)magnesium as a radical, in the gas", "ligands": {"SiH3": "silyl"}, "about": "Each species is calculated as one uncharged molecule in vacuum, in its lowest form found, whatever its form in a real solid, liquid or vapour. Molecules are chosen to fill series, and some have never been made.", "series": ["Loss of SiH3 from M(SiH3)2 as a radical, in the gas", "Loss of X from MgX2 as a radical, in the gas", "Loss of SiH3 from Mg(SiH3)Z as a radical, in the gas"], "method": {"program": "The DFT code, in Gaussian basis sets, with all electrons and scalar relativity (X2C).", "structures": "Shapes, conformers and spins were searched with the learned potential OrbMol-v2. The lowest few of each spin were then relaxed in PBE0-D3(BJ), which also gave the harmonic vibrations. That used x2c-TZVPPall on C and H, and the energies' basis on other atoms.", "energies": "Single points on those structures, each with a search for lower electronic states, in x2c-TZVPPall (quadruple zeta from K on) with added diffuse functions, and with no counterpoise correction. Open shells are unrestricted, and so is a singlet where that lowers it. Each species has the spin that is lowest in ωB97M-V, which is the main method. ωB97M(2) is a double hybrid.", "CCSD(T)": "On restricted Hartree–Fock orbitals, in x2c-TZVPPall, plus MP2's change on going to x2c-QZVPPall with added diffuse functions. Hf to Hg instead have cc-pwCVTZ-PP and cc-pwCVQZ-PP, with core potentials. The valence is correlated, with any shells just under it, and the rest is frozen. It isn't extrapolated to a complete basis.", "thermal_terms": "An ideal gas at 1 bar, of rigid rotors with PBE0-D3(BJ)'s unscaled harmonic vibrations. The entropy of modes under about 100 cm⁻¹ is damped by Grimme's formula. Only one conformer counts, so entropies and free energies of floppy molecules are rough. All the methods share these terms, and the spin–orbit shift.", "charges_and_bond_orders": "Intrinsic charges and spin populations come from the DFT code's own form of intrinsic atomic orbitals, and bond orders are Wiberg–Mayer indices in similar orbitals.", "spin_orbit_coupling": "Only degenerate radicals' first-order lowering is counted, from their PBE0 orbitals, or for a free atom from the DFT code's built-in PBE atom."}, "check_against_measurements": "This reaction counts as unchecked, as the check had too few cases like it. On 36 measured main-group bond enthalpies (nearly all to H, halogens or alkyls, and none of them to Ga or In), ωB97M-V is off by a mean of 10 kJ/mol (3.1%), and passes the marks that were set beforehand.", "check_of_the_search": "Of 139 random reactions that were searched again, with 2.5 times the effort and other random starts, 0 of 263 species and 2 of 32 saddles came out over 4 kJ/mol lower. The largest fall in a barrier was 41 kJ/mol (13%). The reaction enthalpies moved by a mean of 0.1 kJ/mol (0.04%). That leaves out 1 whose repeat hadn't ended.", "products_less_reactants": {"enthalpy_at_298_K_kJ_per_mol": {"ωB97M-V": 249.0, "PBE0-D3(BJ)": 234.3, "r²SCAN-D4": 224.7, "ωB97M(2)": 241.5, "CCSD(T)": 246.4}, "agreement": "The 5 values agree on its sign. They span 24 kJ/mol, or 10% of ωB97M-V's.", "its_parts_kJ_per_mol": {"ωB97M-V electronic energy": 256.3, "spin–orbit shift": 0.0, "PBE0-D3(BJ) zero-point energy": -8.3, "heating to 298 K": 1.0}, "PBE0-D3(BJ)_entropy_at_298_K_J_per_mol_K": 142, "ωB97M-V_Gibbs_energy_at_1_bar_kJ_per_mol": {"298 K": 207, "500 K": 176, "700 K": 146}, "D3(BJ)_dispersion's_part_of_PBE0's_value_kJ_per_mol": 2.6}, "the_broken_bond_in_PBE0-D3(BJ)": {"ligand": "SiH3", "distances_Å": {"Mg–Si": 2.58}, "bond_order": 0.56, "relaxed_force_constant_N_per_m": 95, "ligand's_intrinsic_charge_e": -0.58, "ligand's_Bader_charge_e": -0.7, "electronic_energy_to_part_the_unrelaxed_fragments_kJ_per_mol": 247, "their_relaxation_afterwards_kJ_per_mol": {"the rest": -1, "the ligand": -6}}, "ceilings_on_the_rate": {"method": "A rough ceiling, as no path was searched: the equilibrium constant, times the rate at which the two products would rejoin if every collision of hard spheres 5 Å across did so, and at most kT/h. A barrier to rejoining, a change of spin or the need to line up makes the real rate lower, perhaps by powers of ten. It's the forward rate alone, in the high-pressure limit, so a small molecule at a reactor's pressure can be far slower, and a surface far faster. The rates aren't checked against measurements, and an error of 10 kJ/mol changes one 8-fold at 300 °C. The methods share their entropies, whose error can be tenfold too, and isn't in the spread.", "200 °C": {"log10_of_the_rate_per_s": {"ωB97M-V": -10.0, "PBE0-D3(BJ)": -8.3, "r²SCAN-D4": -7.3, "ωB97M(2)": -9.1, "CCSD(T)": -9.7}, "spread_across_methods_in_powers_of_ten": 2.7, "in_ωB97M-V": {"set_by": "the products' parting", "ΔH_kJ_per_mol": 247, "log10_of_the_prefactor_of_exp(−ΔH/RT)_per_s": 17.3}}, "300 °C": {"log10_of_the_rate_per_s": {"ωB97M-V": -5.1, "PBE0-D3(BJ)": -3.8, "r²SCAN-D4": -2.9, "ωB97M(2)": -4.5, "CCSD(T)": -4.9}, "spread_across_methods_in_powers_of_ten": 2.2, "in_ωB97M-V": {"set_by": "the products' parting", "ΔH_kJ_per_mol": 246, "log10_of_the_prefactor_of_exp(−ΔH/RT)_per_s": 17.3}}, "400 °C": {"log10_of_the_rate_per_s": {"ωB97M-V": -1.8, "PBE0-D3(BJ)": -0.6, "r²SCAN-D4": 0.1, "ωB97M(2)": -1.2, "CCSD(T)": -1.6}, "spread_across_methods_in_powers_of_ten": 1.9, "in_ωB97M-V": {"set_by": "the products' parting", "ΔH_kJ_per_mol": 244, "log10_of_the_prefactor_of_exp(−ΔH/RT)_per_s": 17.2}}}, "species": [{"species": "Mg(SiH3)2", "name": "bis(silyl)magnesium", "formula": "H6MgSi2", "spin": "singlet", "starts_relaxed": {"by the learned potential": 16, "by DFT, until clearly higher": 1}, "in_PBE0-D3(BJ)": {"bonds_to_the_centre": [{"ligand": "SiH3", "count": 2, "distances_Å": {"Mg–Si": 2.58}, "bond_order": 0.56, "relaxed_force_constant_N_per_m": 95, "ligand's_intrinsic_charge_e": -0.58}], "angles_degrees": {"Si–Mg–Si": [180]}, "centre's_charge_e": {"intrinsic": 1.17, "Bader": 1.41}, "dipole_moment_D": 0.01, "highest_filled_level_eV": -6.56, "orbital_gap_eV": 5.18, "zero_point_energy_kJ_per_mol": 124.1, "entropy_at_298_K_J_per_mol_K": 345, "strongest_harmonic_infrared_bands_[cm⁻¹,km/mol]": [[428, 60], [828, 655], [941, 156], [2161, 228], [2172, 415]], "atoms_Å": "Mg 0.000 0.000 0.000; Si -0.207 -2.524 -0.492; H -0.991 -3.265 0.542; H 1.116 -3.216 -0.569; H -0.886 -2.805 -1.793; Si 0.206 2.523 0.491; H -1.068 3.273 0.269; H 1.230 3.206 -0.357; H 0.600 2.804 1.905"}}, {"species": "Mg(SiH3)", "name": "(silyl)magnesium", "formula": "H3MgSi", "spin": "doublet", "⟨S²⟩_in_ωB97M-V": 0.754, "starts_relaxed": {"by the learned potential": 16, "by DFT, until clearly higher": 3}, "in_PBE0-D3(BJ)": {"bonds_to_the_centre": [{"ligand": "SiH3", "count": 1, "distances_Å": {"Mg–Si": 2.643}, "bond_order": 0.61, "relaxed_force_constant_N_per_m": 73, "ligand's_intrinsic_charge_e": -0.62}], "centre's_charge_e": {"intrinsic": 0.62, "Bader": 0.64}, "centre's_intrinsic_spin_population": 0.62, "dipole_moment_D": 1.9, "highest_filled_level_eV": -4.86, "orbital_gap_eV": 2.54, "zero_point_energy_kJ_per_mol": 60.4, "entropy_at_298_K_J_per_mol_K": 269, "strongest_harmonic_infrared_bands_[cm⁻¹,km/mol]": [[306, 36], [822, 371], [936, 61], [2154, 126], [2168, 192]], "atoms_Å": "Mg 0.000 0.000 0.000; Si -0.416 -0.981 2.419; H -1.598 -1.895 2.473; H 0.745 -1.775 2.926; H -0.667 0.084 3.438"}}, {"species": "SiH3", "name": "silyl radical", "formula": "H3Si", "smiles": "[SiH3]", "spin": "doublet", "⟨S²⟩_in_ωB97M-V": 0.751}], "run_times": ["search over shapes, conformers and spins, with the learned potential OrbMol-v2, 3 runs (4 to 9 atoms): 11 to 13 s each on 4 vCPUs (AMD EPYC).", "PBE0-D3(BJ) relaxations and vibrations, in the DFT code, 3 runs (4 to 9 atoms): 9 to 57 s each on 4 vCPUs (AMD EPYC).", "single points in four functionals, with PBE0's charges and bond orders, in the DFT code, 3 runs (4 to 9 atoms): 11 to 52 s each on 4 vCPUs (AMD EPYC).", "CCSD(T) in a triple-zeta basis, and MP2 in a quadruple-zeta one, in the DFT code (9 atoms): 23 s on 8 vCPUs (AMD EPYC).", "CCSD(T) in a triple-zeta basis, and MP2 in a quadruple-zeta one, in the DFT code, 2 runs (4 to 5 atoms): 4 to 34 s each on 4 vCPUs (AMD EPYC).", "PBE0-D3(BJ) single points of the two unrelaxed fragments, in the DFT code (5 atoms): 7 s on 4 vCPUs (AMD EPYC)."]}